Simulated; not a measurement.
{"formula": "Ag14Mg2Te9", "space_group": "P-1", "property": "point defect", "of": {"defect": "Mg vacancy"}, "method": {"name": "r²SCAN+rVV10 supercell at one k-point, searched from several starting structures in PBEsol, corrected for its size, and set against HSE06's band edges", "program": "VASP 6.6.1, with our DFT code for the band edges and the permittivity, and pydefect 0.10.1 for the correction"}, "notes": ["Charges from +2 to −2 were calculated, in a supercell of 75 atoms whose images lie 13.8 Å apart. There, at one mean-value k-point, away from Γ, VASP relaxed 29 defect structures with PBEsol, and then, with r²SCAN+rVV10, the best at each charge that the defect held. A relaxation stops, often at its first step in the second functional, once it is predicted to gain under 4 meV more in the first or 8 meV in the second, and that gain is counted. One that runs out of steps may have up to 50 meV left. The size correction (after Kumagai and Oba) uses a static permittivity taken as 18 to 27 by axis. In our DFT code's perturbation theory with r²SCAN a polar vibration is too near zero in frequency to fix the permittivity, and that vibration is taken as real and very soft. That functional gives this crystal a direct gap of only 0.29 eV, so the permittivity is a rough one, from a coarse k-mesh that avoids the points of high symmetry.", "Only the nearest neighbours are listed, so longer bonds may be left out.", "The remaining notes are on the crystal's structure and ground state.", "The ground state's band edges weren't searched for again with spin–orbit coupling, so its gap with that may be too wide. The ground state's two gaps alone don't show whether spin–orbit coupling has inverted the bands.", "r²SCAN+rVV10 puts Cu's and Ag's filled d levels too high, so such a compound's gap is typically 0.6 to 1.1 eV too narrow, and can close.", "With spin–orbit coupling a gap in r²SCAN+rVV10 is usually too narrow, unless the bands are inverted, so it needn't be nearer the real one than the gap without."], "caution": "Some of these results are doubtful; see the notes after them.", "structure": {"cell": {"a": 7.959, "b": 8.086, "c": 11.23, "alpha": 89.65, "beta": 89.21, "gamma": 61.43}, "sites": [["Ag", "2i", 0.0169, 0.2766, 0.3841], ["Ag", "2i", 0.0505, 0.6649, 0.1112], ["Ag", "2i", 0.0839, 0.9419, 0.2576], ["Ag", "2i", 0.2272, 0.0153, 0.5729], ["Ag", "2i", 0.3468, 0.988, 0.0849], ["Ag", "2i", 0.3544, 0.6693, 0.9508], ["Ag", "2i", 0.3961, 0.6698, 0.4312], ["Mg", "2i", 0.2867, 0.3515, 0.7401], ["Te", "1a", 0, 0, 0], ["Te", "2i", 0.054, 0.6236, 0.3571], ["Te", "2i", 0.2999, 0.3351, 0.9889], ["Te", "2i", 0.3353, 0.6706, 0.6913], ["Te", "2i", 0.3991, 0.9958, 0.3348]], "relaxed_in": "r²SCAN+rVV10", "starting_structure": "a calculated one from the Alexandria database"}, "values": {"host_band_gap_eV": 0.65, "stable_charges": [0, -1, -2], "transition_levels": [{"charges": "0/-1", "above_valence_band_eV": 0.01, "below_conduction_band_eV": 0.64, "kind": "shallow acceptor"}, {"charges": "-1/-2", "above_valence_band_eV": 0.04, "below_conduction_band_eV": 0.61, "kind": "shallow acceptor"}], "formation_energy_with_fermi_level_at_valence_band_top_eV": {"0": 0.28, "-1": 0.29, "-2": 0.33}, "formation_energy_with_fermi_level_in_mid_gap_eV": -0.32, "growth_for_these_energies": {"favours_the_defect": "most", "chemical_potentials_from_elements_at_0_K_eV": {"Mg": -1.97}, "in_equilibrium_with": ["the phases into which the crystal would decompose, in its place", "solid MgTe from the Materials Project", "solid MgTe₂ from the Materials Project"]}, "opposite_growth": {"chemical_potentials_from_elements_at_0_K_eV": {"Mg": -1.81}, "in_equilibrium_with": ["the phases into which the crystal would decompose, in its place", "elemental Ag", "solid Ag₂Te from the Materials Project", "solid MgTe from the Materials Project"], "adds_to_formation_energy_eV": 0.15}}, "ground_state": {"method": "r²SCAN+rVV10", "program": "our DFT code", "energy_above_hull_meV_per_atom": 56, "magnetic_order": "none"}, "notes_on_the_results": {"notes": ["Aligned by the mean electrostatic potential, HSE06's valence-band top lies 0.28 eV below r²SCAN+rVV10's, and its conduction-band bottom 0.15 eV above r²SCAN+rVV10's, whose gap is 0.22 eV with the supercell's settings. These values leave out spin–orbit coupling, which narrows the ground state's gap by 0.16 eV. Unless it is said below, a deep level stays put while those edges move, so its depth changes by that edge's shift.", "The level (0/−1) is shallow: no deeper state of its hole was found by a search that began in PBEsol, and a hydrogen-like model with a calculated band mass of 0.32 free-electron masses binds it by under 0.01 eV. The level (−1/−2) is shallow: no deeper state of its hole was found by a search that began in PBEsol, and a hydrogen-like model with a calculated band mass of 0.32 free-electron masses binds it by roughly 0.038 eV.", "At a charge of −2, one Ag atom nearby moves 1.0 Å, and then has 3 Te at 2.70 to 3.02 Å and 2 Ag at 2.91 to 2.95 Å, while one other Ag atom moves 0.6 Å towards the site.", "At a charge of 0 it or the atoms near it can rearrange, but the best such structure that was found misses being stable by 0.59 eV where it comes nearest: its 4 nearest Te (at first 2.80 to 2.85 Å away) move about 0.05 Å inwards, and its 3 nearest Ag (at first 3.09 to 3.20 Å away) move by up to 0.4 Å inwards.", "These energies put the crystal 56 meV per atom above its competing phases of other formulas, so it is taken as level with them, which narrows the chemical potentials' range or fixes them.", "At a charge of +2, +1, 0 and −1 at least one starting structure didn't settle, or rearranged the whole cell, and is left out. At a charge of 0 or above, the vacancy's holes can bond the anions around it in many ways. So further starting structures brought those anions together, or moved one towards the empty site. The most promising new structures, if any, were also relaxed in r²SCAN+rVV10, and count where it finds them clearly lower. A still lower one isn't ruled out.", "With the Fermi level less than 0.49 eV below the conduction-band bottom its energy is below zero, so it would form until it had pushed the Fermi level back. No growth is in equilibrium with so unstable a crystal. Its own atoms' chemical potentials are on average 0.06 eV higher than those that are used, and one element's may be many times that, which would shift the formation energies, but not the levels."], "on_the_method": {"known_error": "This sort of defect wasn't checked systematically, but donors' levels deeper than 0.1 eV were 0.4 eV from measured ones on average, and anion vacancies' 0.6 eV; formation energies were 0.5 eV off for Schottky and Frenkel pairs, nearly all in halides, and a like calculation of neutral oxygen vacancies was 0.8 eV off."}}, "run_times": {"this_property": ["Our DFT code, r²SCAN single point (25 atoms, 18 k-points): 41 s on 4 vCPUs (Intel Xeon).", "Our DFT code, r²SCAN single point (25 atoms, 75 k-points): 31 s on 16 vCPUs (Intel Xeon).", "Our DFT code, r²SCAN single point with band energies, 3 runs (25 atoms, 48 k-points): from 34 s (bands at 4 k-points) to 71 s (bands at 154 k-points) on 16 vCPUs, summing to 2.4 min.", "Our DFT code, HSE06 single point, 2 runs (25 atoms, 18 k-points): 4.9 to 6.7 min each on 32 vCPUs (Intel Xeon).", "Our DFT code, HSE06 single point with band energies (25 atoms, 18 k-points, bands at 8 k-points): 7.9 min on 32 vCPUs (Intel Xeon).", "Our DFT code, r²SCAN DFPT permittivity and Born charges with their ground state (25 atoms, 18 k-points): 23 min on 16 vCPUs (Intel Xeon).", "Our DFT code, r²SCAN DFPT Γ-point phonons with their ground state (25 atoms, 18 k-points): 5.4 min on 16 vCPUs (Intel Xeon).", "pydefect, finite-size charge corrections, 19 runs: 2 to 3 s each on 4 vCPUs (AMD EPYC), summing to 45 s.", "Its runs, timed or not, include those on the perfect crystal, and any on an element, but not those behind its hull of competing phases."]}}